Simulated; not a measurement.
{"formula": "TaNb2WSe8", "space_group": "Imm2", "property": "magnetic moments under pressure", "method": {"name": "r²SCAN+rVV10, from cells of slightly less and more volume with the shape and atoms relaxed, at 0 K", "program": "dft", "known_error": "In our tests of r²SCAN on three strongly magnetic metals, the net moment's fall with pressure was within 12% of the measured one in two of them, but three times too small in YFe₂, and in 29 crystals whose d ln m/d ln V was 1 or more, another meta-GGA found no magnetic order in half, and typically differed by a factor of two in the rest."}, "notes": ["Its molecules, chains or layers are only weakly bound to one another, so the modulus, and any slope per GPa, is rough.", "The values leave out spin–orbit coupling.", "The remaining notes are on the crystal's structure and ground state.", "r²SCAN+rVV10 can give a metal moments that are too large, or that the real one lacks, and can choose the wrong order."], "values": {"log_moment_slope_with_log_volume": 2.32, "hydrostatic_bulk_modulus_GPa": 35.4}, "structure": {"cell": {"a": 3.424, "b": 25.707, "c": 5.937}, "sites": [["Ta", "2a", 0, 0, 0], ["Nb", "4d", 0, 0.2499, 0.0064], ["W", "2b", 0, 0.5, 0.0137], ["Se", "4d", 0, 0.0628, 0.344], ["Se", "4d", 0, 0.1846, 0.6735], ["Se", "4d", 0, 0.3155, 0.6739], ["Se", "4d", 0, 0.4351, 0.3379]], "relaxed_in": "r²SCAN+rVV10", "starting_structure": "a calculated one, made by putting other elements into a structure from the Materials Project or the Crystallography Open Database and relaxing it with the learned potential PET-OMat"}, "ground_state": {"method": "r²SCAN+rVV10", "program": "dft", "energy_above_hull_meV_per_atom": 14, "magnetic_order": "antiferromagnetic"}, "notes_on_the_results": {"notes": ["With 2% less and more volume (steps of 0.02 in ln V), and the shape and atoms relaxed, in the same magnetic order, the pressure changes by +0.79 and −0.63 GPa, which is a bulk modulus of 35.4 GPa. Each 1% of volume changes a by 0.12%, b by 0.76% and c by 0.12%.", "The integral of the spin density's size, which is 0.15 μB per atom, changes by −5.15% when squeezed and by +4.15% when stretched, so d ln m/d ln V is 2.32."]}, "run_times": {"this_property": ["r²SCAN+rVV10 relaxation in a fixed cell, 9 runs (24 atoms, 192 k-points, spin-polarised): from 5.0 min (4 steps) to 9.8 min (5 steps) on 16 vCPUs (Intel Xeon), summing to 55 min."]}}